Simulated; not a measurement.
{"formula": "Cs3Fe2S4", "space_group": "Pnma", "property": "phonon spectrum", "method": {"name": "harmonic phonons by finite displacements in r²SCAN+rVV10", "program": "The DFT code for the forces and phonopy 4.13 for the interpolation, with our own scripts for the force constants and sums", "known_error": "In our tests of r²SCAN on magnetic insulators, mostly with a U, the highest optical frequency at Γ, without any longitudinal shift, was typically 1% from the measured one and at worst 35% (17 crystals), and the entropy, which lacks the spins' part, up to 22% too low (4)."}, "notes": ["The force constants are from frozen waves at 8 distinct wavevectors, on a superlattice that is at least 14 Å across.", "The LO–TO splitting is from Born charges and ε∞ found by perturbation theory with PBEsol+U, on the crystal as relaxed in PBEsol+U, with a U of 3.5 eV on Fe, so the longitudinal modes and the highest frequency are less sure than the rest.", "The optical frequencies at Γ are without the shift of the longitudinal modes.", "The sums over the modes are given whether or not the crystal survives to each temperature, and leave out anharmonicity, thermal expansion and the spins' part.", "An instability between the calculated wavevectors could be missed, as could a weak one to a uniform strain.", "The Debye temperature is that of a Debye spectrum with the same mean frequency, and can lie far from the usual one, which rests on the sound waves.", "The dispersion's lines are in the reciprocal axes of the conventional cell, and run from Γ up to the wave that doubles the primitive cell. A point with * is interpolated, which is least sure for the lowest branches, and can make a real mode imaginary. At ζ = 0 the longitudinal modes have their shift for that direction. Only the lowest and the highest modes are listed, and … stands for the rest.", "Wavevectors q are in the reciprocal axes of the conventional cell.", "The remaining notes are on the crystal's structure and ground state.", "Without a U, the gap in r²SCAN+rVV10 of a compound with moments on an open d shell can be several times too narrow.", "r²SCAN+rVV10 can choose the wrong magnetic order, or give one to a crystal that really has none."], "values": {"has_imaginary_modes": false, "highest_frequency_cm-1": 365, "optical_frequencies_at_gamma_cm-1": [25, 25, 29, 33, 36, 38, 38, 38, 41, 41, 43, 45, 47, 48, 48, 53, 56, 58, 58, 62, 62, 64, 64, 69, 71, 71, 74, 76, 76, 77, 79, 82, 83, 85, 85, 86, 86, 87, 90, 92, 93, 96, 96, 98, 101, 111, 113, 115, 118, 123, 126, 126, 129, 132, 133, 136, 136, 144, 148, 148, 150, 153, 154, 173, 173, 182, 185, 185, 186, 192, 193, 197, 203, 248, 248, 254, 257, 272, 272, 275, 275, 276, 276, 283, 283, 287, 288, 290, 292, 327, 327, 329, 330, 333, 335, 341, 341, 343, 344, 346, 347, 350, 360, 360, 363], "highest_longitudinal_frequency_at_gamma_cm-1": 365, "frequencies_at_zone_boundary_cm-1": {"q = (0, 0, 1/2)": [18, 18, 23, 23, 28, 28, 34, 34, 36, 36, 38, 38, 41, 41, 46, 46, 54, 54, 57, 57, 58, 58, 58, 58, 65, 65, 67, 67, 71, 71, 74, 74, 78, 78, 82, 82, 85, 85, 86, 86, 86, 86, 93, 93, 100, 100, 109, 109, 113, 113, 116, 116, 125, 125, 127, 127, 132, 132, 136, 136, 146, 146, 149, 149, 153, 153, 173, 173, 183, 183, 188, 188, 193, 193, 200, 200, 248, 248, 256, 256, 272, 272, 275, 275, 276, 276, 283, 283, 288, 288, 291, 291, 327, 327, 331, 331, 332, 332, 342, 342, 343, 343, 349, 349, 360, 360, 364, 364], "q = (0, 1/2, 1/2)": [22, 22, 26, 26, 31, 31, 37, 37, 38, 38, 40, 40, 44, 44, 47, 47, 53, 53, 56, 56, 59, 59, 62, 62, 64, 64, 69, 69, 73, 73, 74, 74, 76, 76, 77, 77, 82, 82, 84, 84, 90, 90, 94, 94, 99, 99, 101, 101, 113, 113, 116, 116, 119, 119, 121, 121, 128, 128, 128, 128, 152, 152, 153, 153, 173, 173, 174, 174, 180, 180, 180, 180, 194, 194, 194, 194, 253, 253, 253, 253, 273, 273, 273, 273, 286, 286, 287, 287, 290, 290, 290, 290, 323, 323, 323, 323, 338, 338, 340, 340, 350, 350, 352, 352, 353, 353, 356, 356], "q = (0, 1/2, 0)": [24, 24, 25, 25, 28, 28, 34, 34, 39, 39, 40, 40, 46, 46, 46, 46, 50, 50, 56, 56, 57, 57, 63, 63, 64, 64, 69, 69, 74, 74, 75, 75, 78, 78, 79, 79, 83, 83, 86, 86, 89, 89, 95, 95, 96, 96, 98, 98, 114, 114, 116, 116, 118, 118, 122, 122, 127, 127, 129, 129, 152, 152, 153, 153, 173, 173, 174, 174, 179, 179, 181, 181, 192, 192, 195, 195, 252, 252, 255, 255, 273, 273, 273, 273, 286, 286, 288, 288, 288, 288, 293, 293, 321, 321, 329, 329, 338, 338, 340, 340, 344, 344, 353, 353, 353, 353, 356, 356], "q = (1/2, 0, 0)": [26, 26, 33, 33, 34, 34, 41, 41, 45, 45, 47, 47, 50, 50, 52, 52, 56, 56, 57, 57, 59, 59, 62, 62, 63, 63, 66, 66, 68, 68, 71, 71, 75, 75, 78, 78, 80, 80, 81, 81, 88, 88, 92, 92, 95, 95, 105, 105, 114, 114, 119, 119, 124, 124, 126, 126, 132, 132, 136, 136, 148, 148, 149, 149, 157, 157, 173, 173, 184, 184, 186, 186, 191, 191, 200, 200, 248, 248, 255, 255, 274, 274, 275, 275, 276, 276, 283, 283, 285, 285, 291, 291, 324, 324, 326, 326, 338, 338, 344, 344, 349, 349, 351, 351, 356, 356, 362, 362], "q = (1/2, 1/2, 1/2)": [29, 29, 29, 29, 39, 39, 39, 39, 44, 44, 44, 44, 50, 50, 50, 50, 56, 56, 56, 56, 60, 60, 60, 60, 68, 68, 68, 68, 73, 73, 73, 73, 74, 74, 74, 74, 86, 86, 86, 86, 90, 90, 90, 90, 95, 95, 95, 95, 116, 116, 116, 116, 120, 120, 120, 120, 129, 129, 129, 129, 156, 156, 156, 156, 174, 174, 174, 174, 180, 180, 180, 180, 193, 193, 193, 193, 253, 253, 253, 253, 274, 274, 274, 274, 285, 285, 285, 285, 287, 287, 287, 287, 318, 318, 318, 318, 344, 344, 344, 344, 350, 350, 350, 350, 358, 358, 358, 358], "q = (1/2, 0, 1/2)": [29, 29, 34, 34, 36, 36, 38, 38, 42, 42, 46, 46, 50, 50, 54, 54, 54, 54, 57, 57, 57, 57, 62, 62, 67, 67, 68, 68, 70, 70, 70, 70, 77, 77, 78, 78, 80, 80, 81, 81, 82, 82, 93, 93, 95, 95, 105, 105, 113, 113, 120, 120, 124, 124, 126, 126, 132, 132, 136, 136, 148, 148, 149, 149, 157, 157, 173, 173, 185, 185, 186, 186, 192, 192, 200, 200, 248, 248, 255, 255, 274, 274, 275, 275, 276, 276, 283, 283, 285, 285, 291, 291, 324, 324, 326, 326, 337, 337, 344, 344, 349, 349, 349, 349, 357, 357, 363, 363], "q = (1/2, 1/2, 0)": [29, 29, 29, 29, 39, 39, 39, 39, 42, 42, 42, 42, 50, 50, 50, 50, 57, 57, 57, 57, 60, 60, 60, 60, 68, 68, 68, 68, 73, 73, 73, 73, 75, 75, 75, 75, 86, 86, 86, 86, 90, 90, 90, 90, 95, 95, 95, 95, 116, 116, 116, 116, 120, 120, 120, 120, 128, 128, 128, 128, 156, 156, 156, 156, 174, 174, 174, 174, 180, 180, 180, 180, 193, 193, 193, 193, 253, 253, 253, 253, 274, 274, 274, 274, 285, 285, 285, 285, 287, 287, 287, 287, 318, 318, 318, 318, 345, 345, 345, 345, 350, 350, 350, 350, 357, 357, 357, 357]}, "dispersion_cm-1": {"(ζ, 0, 0)": {"ζ = 0": [0, 0, 0, 25, 25, 29, 33, 36, 38, 38, 39, 41, 41, 44, 45, 47, 48, "…", 347, 360, 360, 362, 365], "ζ = 1/4*": [16, 20, 27, 27, 35, 38, 39, 39, 40, 40, 43, 43, 43, 46, 47, "…", 350, 357, 360, 361, 364], "ζ = 1/2": [26, 26, 33, 33, 33, 33, 41, 41, 45, 45, 47, 47, 50, 50, 52, 52, 56, 56, 57, 57, 59, 59, 62, 62, 63, 63, 66, 66, 68, 68, "…", 344, 344, 349, 349, 351, 351, 356, 356, 362, 362]}, "(0, ζ, 0)": {"ζ = 0": [0, 0, 0, 25, 25, 29, 34, 36, 38, 38, 38, 41, 41, 43, 45, 47, 48, "…", 347, 350, 360, 360, 363], "ζ = 1/4*": [14, 14, 23, 26, 28, 32, 33, 33, 37, 38, 39, 40, 40, 43, 44, 50, "…", 349, 351, 358, 358, 361], "ζ = 1/2": [24, 24, 25, 25, 28, 28, 34, 34, 39, 39, 40, 40, 46, 46, 46, 46, 50, 50, 56, 56, 57, 57, 63, 63, 64, 64, 69, 69, 74, 74, "…", 340, 340, 344, 344, 353, 353, 353, 353, 356, 356]}, "(0, 0, ζ)": {"ζ = 0": [0, 0, 0, 25, 25, 29, 33, 36, 38, 38, 38, 41, 43, 43, 45, 47, 48, "…", 350, 360, 360, 363, 365], "ζ = 1/4*": [10, 12, 20, 24, 26, 29, 32, 33, 36, 37, 38, 41, 41, 42, 43, "…", 350, 360, 360, 364, 365], "ζ = 1/2": [18, 18, 23, 23, 28, 28, 34, 34, 36, 36, 38, 38, 41, 41, 46, 46, 54, 54, 57, 57, 58, 58, 58, 58, 65, 65, 67, 67, 71, 71, "…", 342, 342, 343, 343, 349, 349, 360, 360, 364, 364]}}, "density_of_states": {"bin_width_cm-1": 20, "percent_of_modes": [0, 8, 12, 13, 9, 7, 6, 5, 3, 7, 0, 0, 4, 4, 7, 0, 4, 9, 1]}, "mean_frequency_cm-1": 159, "mean_frequency_by_element_cm-1": {"Cs": 61, "Fe": 198, "S": 213}, "debye_temperature_of_the_mean_frequency_K": 305, "widest_gap_cm-1": 45, "branch_groups": [{"branches": 60, "range_cm-1": [0, 136], "kinetic_energy_percent": {"Cs": 59, "S": 24, "Fe": 17}}, {"branches": 16, "range_cm-1": [144, 203], "kinetic_energy_percent": {"S": 73, "Fe": 25}}, {"branches": 4, "range_cm-1": [248, 257], "kinetic_energy_percent": {"S": 77, "Fe": 23}}, {"branches": 12, "range_cm-1": [272, 300], "kinetic_energy_percent": {"S": 67, "Fe": 33}}, {"branches": 16, "range_cm-1": [318, 365], "kinetic_energy_percent": {"S": 68, "Fe": 31}}], "zero_point_energy_meV_per_atom": 29.6, "vibrational_free_energy_meV_per_atom": {"50 K": 28, "100 K": 22, "200 K": -3, "298 K": -38, "600 K": -189, "1000 K": -449}, "vibrational_entropy_J_per_K_mol_atoms": {"50 K": 7.4, "100 K": 16.6, "200 K": 30.0, "298 K": 39.0, "600 K": 55.8, "1000 K": 68.5}, "isochoric_heat_capacity_J_per_K_mol_atoms": {"50 K": 10.2, "100 K": 16.5, "200 K": 21.7, "298 K": 23.3, "600 K": 24.5, "1000 K": 24.8}, "isochoric_specific_heat_at_298_K_J_per_g_K": 0.329, "mean_on_site_force_constant_N_per_m": {"Cs": 34, "Fe": 164, "S": 103}, "rms_displacement_along_one_axis_at_298_K_Å": {"Cs": 0.159, "Fe": 0.112, "S": 0.128}, "rms_displacement_along_one_axis_at_0_K_Å": {"Cs": 0.05, "Fe": 0.047, "S": 0.058}, "rms_displacement_by_axis_at_298_K_Å": {"Cs": {"a": 0.149, "b": 0.166, "c": 0.161}, "Fe": {"a": 0.116, "b": 0.103, "c": 0.117}, "S": {"a": 0.139, "b": 0.118, "c": 0.125}}}, "structure": {"cell": {"a": 7.499, "b": 10.987, "c": 12.93}, "sites": [["Cs", "4c", 0.0113, 0.25, 0.0561], ["Cs", "8d", 0.1045, 0.0294, 0.7868], ["Fe", "8d", 0.0097, 0.6285, 0.5074], ["S", "4c", 0.0431, 0.25, 0.3498], ["S", "4c", 0.3981, 0.25, 0.8719], ["S", "8d", 0.2299, 0.0133, 0.5363]], "relaxed_in": "r²SCAN+rVV10", "starting_structure": "a calculated one from the Materials Project"}, "ground_state": {"method": "r²SCAN+rVV10", "program": "dft", "energy_above_hull_meV_per_atom": 0, "magnetic_order": "antiferromagnetic"}, "notes_on_the_results": {"notes": ["The zone's boundary is listed only where a wave doubles the cell. The softest mode there has 71% of its kinetic energy on Cs, 15% on S and 14% on Fe, and moves the atoms mostly along a. Cs moves furthest.", "The forces are those of its calculated antiferromagnetic order at 0 K."]}, "run_times": {"this_property": ["r²SCAN+rVV10 single point, 132 runs (spin-polarised): from 67 s (36 atoms, 32 k-points) to 7.1 min (72 atoms, 16 k-points) on 16 vCPUs (Intel Xeon), summing to 8.1 h.", "PBEsol+U single point (36 atoms, 12 k-points, spin-polarised): 59 s on 4 vCPUs (Intel Xeon).", "PBEsol+U single point (36 atoms, 54 k-points, spin-polarised): 2.0 min on 16 vCPUs (Intel Xeon).", "PBEsol+U relaxation (36 atoms, 12 k-points, spin-polarised, 5 steps): 52 s on 16 vCPUs (Intel Xeon).", "PBEsol+U single point with band energies, 2 runs (36 atoms, 54 k-points, spin-polarised): 1.7 min (bands at 5 k-points) and 2.0 min (bands at 46 k-points) on 16 vCPUs (Intel Xeon).", "PBEsol+U DFPT permittivity and Born charges with their ground state (36 atoms, 16 k-points, further k-points of its own for the field's response, spin-polarised): 3.4 min on 16 vCPUs (Intel Xeon).", "phonopy, phonon spectrum and thermal properties from given force constants (36 atoms): 5 s on 4 vCPUs (AMD EPYC).", "phonopy, phonon density of states from given force constants (36 atoms): 3 s on 4 vCPUs (AMD EPYC).", "phonopy, phonon dispersion from given force constants (36 atoms): 2 s on 4 vCPUs (AMD EPYC).", "Together these used 133 vCPU-hours."]}}